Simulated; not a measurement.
{"formula": "KGd2CuMo4O16", "space_group": "C2/c", "property": "refractive index and optical absorption", "method": {"name": "r²SCAN by independent particles, moved to HSE06's gap, without excitons, local fields, phonons or spin–orbit coupling", "program": "dft", "known_error": "We have no test on magnets, and in our tests on 54 other crystals with direct gaps over 1.2 eV, it missed the refractive index measured below the gap by 3% on average."}, "notes": ["In a magnet one shift for all transitions is crude, and those within an ion's own shell, which colour many such crystals, are missing. r²SCAN misplaces the f levels of Gd, so the transitions from or to them are unreliable.", "The onsets share the error of HSE06's gap. In our tests on 25 oxides of early transition metals to which it gave 2 to 4 eV, HSE06 missed the measured gap, mostly an edge of absorption, by 0.4 eV on average, and was usually too wide.", "The remaining notes are on the crystal's structure and ground state.", "The gap in r²SCAN is typically 20 to 30% too narrow, by our tests.", "r²SCAN can choose the wrong magnetic order, or give one to a crystal that really has none."], "caution": "The crystal's structure or ground state is in some doubt; see the notes after the results.", "structure": {"cell": {"a": 5.269, "b": 12.674, "c": 19.434, "beta": 93.38}, "sites": [["K", "4e", 0, 0.0319, 0.25], ["Gd", "8f", 0.0006, 0.1467, 0.4674], ["Cu", "4e", 0, 0.3118, 0.25], ["Mo", "8f", 0.0105, 0.2558, 0.6484], ["Mo", "8f", 0.018, 0.4388, 0.0929], ["O", "8f", 0.1053, 0.41, 0.3277], ["O", "8f", 0.1261, 0.1372, 0.8283], ["O", "8f", 0.1584, 0.3327, 0.043], ["O", "8f", 0.1767, 0.2385, 0.5685], ["O", "8f", 0.2261, 0.4528, 0.6025], ["O", "8f", 0.2323, 0.2932, 0.715], ["O", "8f", 0.2432, 0.0197, 0.5385], ["O", "8f", 0.2441, 0.3473, 0.8671]], "relaxed_in": "r²SCAN", "starting_structure": "a measured one from the Crystallography Open Database"}, "values": {"refractive_index_at_long_wavelengths": 2.24, "electronic_permittivity": 5.04, "refractive_index_at_589_nm": 2.57, "refractive_index_at_589_nm_by_polarisation": {"along b": 2.3, "at 14° from a": 2.59, "at 18° from c": 2.8}, "birefringence_at_long_wavelengths": 0.223, "birefringence_at_589_nm": 0.507, "abbe_number": null, "onset_of_direct_absorption_at_1_per_μm_eV": 2.15, "onset_above_band_gap_eV": 0.04, "onset_of_direct_absorption_at_10_per_μm_eV": 2.27, "direct_absorption_at_589_nm_per_μm": 0, "efficiency_of_an_ideal_solar_cell_0.5_μm_thick_by_direct_absorption_percent": 19.3}, "ground_state": {"method": "r²SCAN", "program": "dft", "energy_above_hull_meV_per_atom": 0, "magnetic_order": "antiferromagnetic", "kind_of_order_is_decided_in_this_method": false}, "notes_on_the_results": {"notes": ["Every transition is moved up by 0.95 eV, which makes the least direct gap 2.11 eV, as in HSE06. That is also its band gap.", "The transition across r²SCAN's least direct gap, at Γ, is forbidden or nearly so: its Kane energy 2|p|²/m is under 0.01 eV. No transition at that point up to 3.0 eV higher has a mean Kane energy of 1 eV.", "Some polarisation reaches 1 per μm at 2.13 eV, and at 2.21 eV all of them do, a spread of 0.08 eV. The first polarisation lies at 19° from a and the last along b, 90° apart.", "Up to 9 eV, the mean ε₂, smoothed by 0.1 eV, has peaks of 1.6 at 2.3 eV, 2.5 at 3.2 eV and 5.9 at 5.8 eV.", "The mean index rises by 0.0209 from 656 to 486 nm, for an Abbe number of 75.5, which doesn't count, since the crystal absorbs at or near those wavelengths.", "Sunlight (AM1.5G) offers 12.2 mA/cm² above the band gap of 2.11 eV, of which a film 500 nm thick on a mirror, with no reflection at its front, absorbs 11.6. With only the radiative loss of a perfect absorber with that gap, a film's efficiency would be 19.3%.", "The remaining notes are on the crystal's structure and ground state.", "The magnetic order is undecided, since the lowest states are too close to rank with confidence."]}, "run_times": {"this_property": ["HSE06 single point with band energies (48 atoms, 12 k-points, bands at 4 k-points, spin-polarised): 2.2 min on 32 vCPUs (AMD EPYC).", "r²SCAN single point with independent-particle optics (48 atoms, 75 k-points, 444 bands, k·p interpolation between the k-points, spin-polarised): 4.0 min on 16 vCPUs (AMD EPYC).", "r²SCAN single point with independent-particle optics (48 atoms, 75 k-points, 1 k-point for the optics, 149 empty bands, spin-polarised): 5.2 min on 16 vCPUs (AMD EPYC).", "Together these used 3.6 vCPU-hours."]}}